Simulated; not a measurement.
{"formula": "NiO2", "space_group": "P-3m1", "property": "infrared spectrum", "method": {"name": "r²SCAN+U+rVV10 (U = 2.4 eV on Ni), from the harmonic vibrations at Γ and the Born charges, with the response to a field in r²SCAN+U (U = 2.4 eV on Ni)", "program": "dft", "known_error": "In our tests of r²SCAN on 200 measured infrared and Raman lines of 41 crystals, half of the frequencies were within 1.6% and nine in ten within 7%, soft ones worst, but no intensity was compared with a measurement."}, "notes": ["By symmetry, the optical modes are A1g + Eg, seen in Raman spectra alone; and A2u + Eu, seen in infrared spectra alone.", "Only a few kinds of bond are examined in naming a mode's motion, so it may also stretch others.", "The lines are at their harmonic, transverse frequencies. Stability away from Γ wasn't calculated. Intensities are areas, averaged over directions and for a mole of the formula as it's written. A relative one has the largest as 100, and is null where symmetry forbids the line. Brackets give the direction of the field that is absorbed. Only the main shares of the kinetic energy are given.", "The remaining notes are on the crystal's structure and ground state.", "In a compound of low-spin Fe, Co or Ni without moments, the gap in r²SCAN+U+rVV10 can be too wide as well as too narrow."], "values": {"infrared_active_lines": 2, "strongest_line_cm-1": 600, "its_intensity_km_per_mol": 1834, "total_intensity_km_per_mol": 1848, "highest_polar_longitudinal_frequency_cm-1": 698, "lines": [{"frequency_cm-1": 546, "symmetry": "Eg", "relative_intensity": null, "raman_active": true, "kinetic_energy": "O 100%"}, {"frequency_cm-1": 600, "symmetry": "Eu (⊥ c)", "relative_intensity": 100, "raman_active": false, "kinetic_energy": "O 65%, Ni 35%", "motion": "stretches Ni–O"}, {"frequency_cm-1": 603, "symmetry": "A1g", "relative_intensity": null, "raman_active": true, "kinetic_energy": "O 100%"}, {"frequency_cm-1": 692, "symmetry": "A2u (∥ c)", "relative_intensity": 0, "raman_active": false, "kinetic_energy": "O 65%, Ni 35%"}]}, "structure": {"cell": {"a": 2.77, "c": 4.35}, "sites": [["Ni", "1a", 0, 0, 0], ["O", "2d", "1/3", "2/3", 0.2171]], "relaxed_in": "r²SCAN+U+rVV10 (U = 2.4 eV on Ni)", "starting_structure": "a guess, made by putting other elements into another crystal's structure, and relaxing or resizing it with learned potentials"}, "ground_state": {"method": "r²SCAN+U+rVV10", "program": "dft", "energy_above_hull_meV_per_atom": 156, "magnetic_order": "none"}, "notes_on_the_results": {"notes": ["The Born charges, as means over directions and each element's atoms, are 3.12 for Ni and −1.56 for O. A line's dipole needn't follow from the mean Born charges, since their principal values run from 0.55 to 4.41 for Ni and from −2.21 to −0.27 for O.", "The remaining notes are on the crystal's structure and ground state.", "The crystal's relaxation began in space group C2/m with 3 atoms in the primitive cell, and ended within 0.03 Å of the higher symmetry of space group P-3m1."]}, "run_times": {"this_property": ["r²SCAN+U+rVV10 finite-difference Γ-point phonons with their ground state (3 atoms, 480 k-points): 85 s on 16 vCPUs (AMD EPYC).", "r²SCAN+U DFPT permittivity and Born charges with their ground state (3 atoms, 480 k-points, 3,840-point k-mesh for the field's response in a reduced basis, 7,040-point k-mesh for the sum of the electric susceptibility): 5.6 min on 4 vCPUs (AMD EPYC).", "Together these used 45 vCPU-minutes."]}}